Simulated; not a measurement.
{"formula": "Mg2ScTi3S8", "space_group": "R-3m", "property": "Bader charges", "method": {"name": "r²SCAN, with Bader's analysis of the density", "program": "our DFT code", "known_error": "In our tests on over 100 crystals, our DFT code's and VASP's mean charges of an element differed by 0.01 e in the median, and by about 0.3 e at most, in perchlorates, where our DFT code's match a calculation with all the electrons."}, "notes": ["A Bader charge is not an oxidation state: in a salt it's usually smaller, and in an alloy it also counts how the atoms share the space.", "Our own script averages the atoms' charges, and gives any maximum of the density on a bond between two like atoms of a non-metal or metalloid to those atoms.", "Electrons between the atoms, as in an electride, count as an atom's unless the density has a maximum there.", "The remaining notes are on the crystal's structure and ground state.", "r²SCAN can give a metal moments that are too large, or that the real one lacks, and can choose the wrong order."], "caution": "The crystal's structure or ground state is in some doubt; see the notes after the results.", "values": {"mean_charges_e": {"Mg": 1.68, "Sc": 1.89, "Ti": 1.75, "S": -1.31}, "mean_basin_volumes_Å3": {"Mg": 6.4, "Sc": 10.0, "Ti": 9.9, "S": 29.0}}, "structure": {"cell": {"a": 7.344, "c": 18.288}, "sites": [["Mg", "6c", 0, 0, 0.3728], ["Sc", "3a", 0, 0, 0], ["Ti", "9d", 0.5, 0, 0.5], ["S", "6c", 0, 0, 0.2402], ["S", "18h", 0.1568, 0.8432, 0.089]], "relaxed_in": "r²SCAN", "starting_structure": "a calculated one from the Materials Project"}, "ground_state": {"method": "r²SCAN", "program": "our DFT code", "energy_above_hull_meV_per_atom": 56, "magnetic_order": "antiferromagnetic", "kind_of_order_is_decided_in_this_method": false}, "notes_on_the_results": {"notes": ["The remaining notes are on the crystal's structure and ground state.", "The magnetic order is undecided, since the lowest states are too close to rank with confidence.", "The ground state's bands, in r²SCAN, touch or overlap only slightly, and that functional can close a real gap."]}, "run_times": {"this_property": ["Our DFT code, r²SCAN single point with Bader charges (28 atoms, 200 k-points, spin-polarised): 40 s on 16 vCPUs (AMD EPYC)."]}}